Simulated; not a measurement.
{"formula": "Ta2NbW5", "space_group": "I4/mmm", "property": "Bader charges", "method": {"name": "r²SCAN, with Bader's analysis of the density", "program": "our DFT code", "known_error": "In our tests on over 100 crystals, our DFT code's and VASP's mean charges of an element differed by 0.01 e in the median, and by about 0.3 e at most, in perchlorates, where our DFT code's match a calculation with all the electrons."}, "notes": ["Sites are numbered by element in the order of the structure's list, and are given only where an element's atoms differ by 0.05 e or more.", "A Bader charge is not an oxidation state: in a salt it's usually smaller, and in an alloy it also counts how the atoms share the space.", "Our own script averages the atoms' charges, and gives any maximum of the density on a bond between two like atoms of a non-metal or metalloid to those atoms.", "Electrons between the atoms, as in an electride, count as an atom's unless the density has a maximum there.", "The values leave out spin–orbit coupling."], "values": {"mean_charges_e": {"Ta": 0.71, "Nb": 0.78, "W": -0.44}, "charges_of_unlike_sites_e": {"W1": -0.17, "W2": -0.51}, "mean_basin_volumes_Å3": {"Ta": 14.6, "Nb": 13.6, "W": 17.9}}, "structure": {"cell": {"a": 4.538, "c": 12.846}, "sites": [["Ta", "4e", 0, 0, 0.2499], ["Nb", "2a", 0, 0, 0], ["W", "2b", 0, 0, 0.5], ["W", "8g", 0, 0.5, 0.1234]], "relaxed_in": "r²SCAN", "starting_structure": "a calculated one from the Alexandria database"}, "ground_state": {"method": "r²SCAN", "program": "our DFT code", "energy_above_hull_meV_per_atom": 14, "magnetic_order": "none"}, "run_times": {"this_property": ["Our DFT code, r²SCAN single point with Bader charges (8 atoms, 800 k-points): 41 s on 4 vCPUs (AMD EPYC)."]}}